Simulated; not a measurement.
{"formula": "Ca3CmTi4O12", "space_group": "Pm", "property": "Bader charges", "method": {"name": "r²SCAN+U (U = 1.4 eV on Ti), with Bader's analysis of the density", "program": "our DFT code", "known_error": "In our tests on over 100 crystals, our DFT code's and VASP's mean charges of an element differed by 0.01 e in the median, and by about 0.3 e at most, in perchlorates, where our DFT code's match a calculation with all the electrons."}, "notes": ["A Bader charge is not an oxidation state: in a salt it's usually smaller, and in an alloy it also counts how the atoms share the space.", "Our own script averages the atoms' charges, and gives any maximum of the density on a bond between two like atoms of a non-metal or metalloid to those atoms.", "Electrons between the atoms, as in an electride, count as an atom's unless the density has a maximum there.", "The values leave out spin–orbit coupling.", "The remaining notes are on the crystal's structure and ground state.", "Nearly all the compounds of Cm from which the hull is built are copies of like elements' compounds, so a missing competing phase is likelier than usual.", "r²SCAN+U can choose the wrong magnetic order, or give one to a crystal that really has none."], "caution": "The crystal's structure or ground state is in some doubt; see the notes after the results.", "values": {"mean_charges_e": {"Ca": 1.6, "Cm": 2.1, "Ti": 2.3, "O": -1.34}, "mean_basin_volumes_Å3": {"Ca": 11.4, "Cm": 16.0, "Ti": 6.9, "O": 12.5}}, "structure": {"cell": {"a": 5.395, "b": 7.682, "c": 5.493, "beta": 90.15}, "sites": [["Ca", "1a", 0, 0, 0], ["Ca", "1a", 0.4831, 0, 0.5015], ["Ca", "1b", 0.5025, 0.5, 0.5909], ["Cm", "1b", 0.9814, 0.5, 0.0952], ["Ti", "2c", 0.4899, 0.2462, 0.0444], ["Ti", "2c", 0.9936, 0.2467, 0.547], ["O", "1a", 0.5712, 0, 0.0697], ["O", "1a", 0.9115, 0, 0.5645], ["O", "1b", 0.0729, 0.5, 0.5296], ["O", "1b", 0.4117, 0.5, 0.0225], ["O", "2c", 0.1977, 0.2111, 0.2514], ["O", "2c", 0.2857, 0.2069, 0.7542], ["O", "2c", 0.7026, 0.296, 0.3329], ["O", "2c", 0.7856, 0.2912, 0.8377]], "relaxed_in": "r²SCAN+U (U = 1.4 eV on Ti)", "starting_structure": "a guess, made by putting other elements into another crystal's structure, with its cell estimated from like compounds, by learned potentials and a fit to DFT's volumes"}, "ground_state": {"method": "r²SCAN+U", "program": "our DFT code", "energy_above_hull_meV_per_atom": 0, "magnetic_order": "ferromagnetic"}, "notes_on_the_results": {"notes": ["The remaining notes are on the crystal's structure and ground state.", "The ground state's Fermi level lies about 0.6 eV above a gap of about 2.1 eV, with 1 electron between them for every 20 atoms.", "The crystal comes out as a metal with its U, which suits insulators: a U favours moments, and an order of charges or orbitals that would open a gap can be missed."]}, "run_times": {"this_property": ["Our DFT code, r²SCAN+U single point with Bader charges (20 atoms, 480 k-points, spin-polarised): 5.5 min on 16 vCPUs (Intel Xeon)."]}}